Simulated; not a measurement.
{"formula": "SrIn2", "space_group": "P6_3/mmc", "property": "Seebeck coefficient against doping and temperature", "of": {"carriers": "holes"}, "method": {"name": "Boltzmann equation at a constant relaxation time, on r²SCAN's bands with spin–orbit coupling", "program": "The DFT code and BoltzTraP2 26.3.1", "known_error": "In our tests on six undoped semimetals at 300 K, it had the wrong sign in four, and missed the measured coefficients by 9 to 177 μV/K. In later tests with the DFT code on ScAs and WSi₂, whose bands overlap by over 1 eV, it had the right signs, and missed their small coefficients by up to 7 μV/K. Our only test on a doped crystal whose bands overlap by over 0.1 eV in r²SCAN was Cu₃SbSe₄, which is really a semiconductor, and there it missed measured coefficients by up to 340 μV/K. Our checks add no k-points between the lines that a note describes, so a value can occasionally be off by several times what they show, above all where many bands cross near an edge, as in a supercell."}, "notes": ["Each mass is that of one parabolic band with as many holes and the same conductivity or Seebeck coefficient. Those are of the holes alone, and count the undoped crystal's own among them.", "The values without an axis are for grains of all orientations side by side.", "While one sign of carrier conducts, the coefficient depends on how the relaxation time changes with energy, and not on its length. The second set of values has scattering in proportion to the density of states, which in doped crystals missed measurements by more, nearly always falling short, and sometimes had the wrong sign. Among undoped semimetals it had the measured sign in CoSi, NbP, NbAs, TaAs and ScAs, but on r²SCAN's bands not in Fe₂VAl.", "Doping only moves the Fermi level in the static crystal's bands, which is crude at 10²¹ per cm³. Phonon drag and polarons are left out, and whether the crystal can be so doped or so heated isn't calculated."], "caution": "Some of these results are doubtful; see the notes after them.", "values": {"net_doping_per_cm3": [1e+18, 1e+19, 1e+20, 1e+21], "seebeck_coefficient_microvolt_per_K": {"300 K": [-21, -21, -19, 16], "600 K": [-44, -43, -35, 33], "900 K": [-57, -56, -46, 43]}, "seebeck_coefficient_with_scattering_by_density_of_states_microvolt_per_K": {"300 K": [2, 2, -1, -3], "600 K": [4, 4, 8, -1], "900 K": [3, 3, 8, 3]}, "seebeck_coefficient_by_axis_microvolt_per_K": {"a": {"300 K": [-26, -26, -26, 14], "600 K": [-54, -53, -46, 28], "900 K": [-70, -69, -61, 34]}, "c": {"300 K": [8, 9, 13, 21], "600 K": [3, 4, 16, 43], "900 K": [0, 2, 16, 62]}}, "conductivity_over_relaxation_time_1e18_per_ohm_m_s": {"300 K": [49, 48, 45, 66], "600 K": [52, 51, 48, 66], "900 K": [57, 57, 54, 66]}, "conductivity_over_relaxation_time_by_axis_1e18_per_ohm_m_s": {"a": {"300 K": [61, 61, 55, 67], "600 K": [64, 63, 58, 67], "900 K": [70, 70, 65, 67]}, "c": {"300 K": [23, 23, 24, 65], "600 K": [26, 26, 27, 65], "900 K": [31, 31, 32, 65]}}, "undoped_seebeck_coefficient_microvolt_per_K": {"300 K": -21, "600 K": -44, "900 K": -57}, "undoped_seebeck_coefficient_with_scattering_by_density_of_states_microvolt_per_K": {"300 K": 2, "600 K": 4, "900 K": 3}, "undoped_seebeck_coefficient_by_axis_microvolt_per_K": {"a": {"300 K": -26, "600 K": -54, "900 K": -70}, "c": {"300 K": 8, "600 K": 2, "900 K": 0}}, "undoped_conductivity_over_relaxation_time_1e18_per_ohm_m_s": {"300 K": 49, "600 K": 52, "900 K": 57}, "undoped_conductivity_over_relaxation_time_by_axis_1e18_per_ohm_m_s": {"a": {"300 K": 61, "600 K": 64, "900 K": 71}, "c": {"300 K": 23, "600 K": 26, "900 K": 31}}, "undoped_carriers_of_each_sign_per_cm3": {"300 K": 1.9e+20, "600 K": 2.2e+20, "900 K": 2.7e+20}, "fermi_level_below_the_valence_band_top_eV": {"300 K": [0.38, 0.38, 0.41, 0.74], "600 K": [0.39, 0.39, 0.42, 0.73], "900 K": [0.4, 0.41, 0.43, 0.72]}, "conductivity_mass_in_electron_masses": {"300 K": [0.2, 0.2, 0.22, 0.43], "600 K": [0.23, 0.23, 0.25, 0.43], "900 K": [0.27, 0.27, 0.29, 0.44]}, "seebeck_mass_in_electron_masses": {"300 K": [0.28, 0.28, 0.22, 0.55], "600 K": [0.33, 0.33, 0.33, 0.56], "900 K": [0.37, 0.38, 0.38, 0.58]}, "highest_power_factor_over_relaxation_time_1e10_W_per_m_K2_s": {"300 K": 1.8, "600 K": 7.0, "900 K": 12}, "doping_at_that_power_factor_per_cm3": {"300 K": 1e+21, "600 K": 1e+21, "900 K": 1e+21}, "seebeck_coefficient_at_that_power_factor_microvolt_per_K": {"300 K": 16, "600 K": 33, "900 K": 43}, "overlap_of_these_bands_eV": 0.54}, "structure": {"cell": {"a": 5.038, "c": 8.136}, "sites": [["Sr", "2b", 0, 0, 0.25], ["In", "4f", "1/3", "2/3", 0.0471]], "relaxed_in": "r²SCAN", "starting_structure": "a calculated one from the Materials Project"}, "ground_state": {"method": "r²SCAN", "program": "dft", "energy_above_hull_meV_per_atom": 0, "magnetic_order": "none"}, "notes_on_the_results": {"notes": ["The undoped crystal's own electrons and holes change the coefficient by 10 μV/K or more up to 10²⁰ per cm³ at 300 K, up to 10²⁰ at 600 K and up to 10²⁰ at 900 K, and the second set's often at heavier doping and lower temperature too. Those values, of which some even have their sign reversed, hang on the overlap, and on giving electrons and holes the same relaxation time. r²SCAN can close a real gap. HSE06 gives these bands no gap.", "The bands have an overlap of 0.54 eV, against an overlap of 0.66 eV without spin–orbit coupling. A narrow gap or an overlap can change much with the method, and these results with it.", "Within 0.3 eV of their top, the valence bands have maxima at Γ (one valley), at a point near k = (0.05, 0.04, 0) (6 valleys, 0.18 eV lower) and at Γ (one valley, 0.24 eV lower). Here k is in the reciprocal axes of the conventional cell. Valleys with a barrier of under 15 meV between them count as one. Where two bands cross, the interpolation can make the crossing look like a valley.", "The sums count the calculated bands' states within 1.2 eV of the band edges, with BoltzTraP2's limit on the Fermi function's argument (fd._FD_XMAX) set to 60. For the second set, our script finds the mean squared velocity at each energy in bins of 0.005 meV, on up to eight randomly shifted k-meshes.", "BoltzTraP2 interpolated the bands from 1,971 k-points that symmetry leaves distinct, and misses further points near the edges by about 4 meV. The crystal's lattice planes lie up to 8.1 Å apart, so each k-point near a band edge was put on a line of 20 across the zone, at right angles to those planes. As a check, the sums were repeated with lines of half as many, and with a Fourier series that is smoother from one line to the next, and on a coarser mesh of the interpolated bands, each time with other random shifts. That changes the given tables of Seebeck coefficients and conductivities by 3% or less, with a coefficient's size taken as at least 86 μV/K and at most 500.", "If the real crystal has a gap, even HSE06 may leave it too narrow or closed, since the structure was relaxed without one, which can move the bonds that set it.", "The undoped values hang on the overlap, and the coefficient above all on the assumption that electrons and holes have the same relaxation time. At 300, 600 and 900 K the two sets disagree even in its sign, so the bands alone don't settle it.", "The highest power factor is sought among the dopings of 10¹⁷ to 10²¹ per cm³ that give the coefficient the carriers' own sign, and leave the Fermi level within 0.5 eV of the overlap. At 300, 600 and 900 K it is still rising at one of those limits. At 300, 600 and 900 K its coefficient is under 100 μV/K in size, so the carriers' own conduction of heat would leave a poor thermoelectric.", "The remaining notes are on the crystal's structure and ground state.", "Learned potentials relaxed some other structures of this formula and put them higher, and DFT didn't calculate them, so one may still be lower."]}, "run_times": {"this_property": ["r²SCAN+SOC single point with band energies, 4 runs (6 atoms, 320 k-points): from 8 s (bands at 30 k-points) to 59 s (bands at 243 k-points) on 16 vCPUs (AMD EPYC), summing to 2.2 min.", "r²SCAN+SOC single point with band energies, 6 runs (6 atoms, 320 k-points, bands at 221 k-points): 2.3 to 3.5 min each on 4 vCPUs (Intel Xeon), summing to 17 min.", "BoltzTraP2, band interpolation and Boltzmann transport, 4 runs (6 atoms, 11 bands): from 78 s to 2.4 min (both of those: 1,971 irreducible k-points) on 4 vCPUs (Intel Xeon), summing to 7.3 min.", "BoltzTraP2, band interpolation and search for valleys (6 atoms, 11 bands, 651 irreducible k-points): 21 s on 4 vCPUs (Intel Xeon).", "Together these used 2.3 vCPU-hours."]}}